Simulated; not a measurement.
{"material": "amorphous SiO₂/largely crystalline HfO₂ with an oxide layer of 75% Eu and 25% Pr", "family": "dipole layers between amorphous silica and largely crystalline hafnia", "design": {"dopant": "Eu", "codopant": "Pr", "share": 25}, "added_cations_1e14_per_cm2": {"Eu": 5.44, "Pr": 1.81}, "method": "Learned potentials made this structure. NEP89 quenched the two films, and PET-MAD relaxed them, and then, with every mass set to 25 u, melted the middle of the stack at 5000 K, held it at 3200 K for 4.5 ps, cooled it to 1400 K in 9 ps and then to 100 K, and relaxed it. r²SCAN in VASP at 420 eV (PAW, Γ point, dipole correction) then relaxed it for up to 12 steps, towards 0.12 eV/Å. Atoms tagged 0 stayed where the potentials put them, and those tagged 2 moved as one body. A threshold shift is the vacuum step of a blank, which is the same stack with a layer of HfO₂, less this stack's. The learned potential is poor for open 4f shells, so it melted Y in place of Eu, and only the DFT relaxation tells the two apart. There Eu is trivalent, with its 4f electrons held in the core, so their levels are left out of the gap. The learned potential is poor for open 4f shells, so it melted La in place of Pr, and only the DFT relaxation tells the two apart. There Pr is trivalent, with its 4f electrons held in the core, so their levels are left out of the gap. Our DFT code has no PAW file of Eu, Gd or Yb with 4f in the core, so VASP calculated these cells. The undoped ones are our DFT code's.", "check_against_measurements": "This method missed its check: for six elements, differences between mean shifts were 0.32 V off, where 0.25 was allowed and predicting no change gives 0.44. That supports a large change's direction, and not its size. The other quantities are unchecked. No measured shift was compared for Eu. No measured shift was compared for Pr.", "limits": "There is no silicon channel, gate metal or fixed charge, and the layer was put at the interface by hand. The potentials have no explicit long-range electrostatics. PET-MAD's energies favour large dipoles more than r²SCAN's do, so it probably exaggerates differences between layers. The slab's free faces can set its gap. The melt's height is fixed by an assumed volume for each oxide, which the added thickness mostly repeats.", "note": "This is one small glass. Its step scatters from glass to glass by 0.6 to 1.2 V, depending on the layer, so only the mean of many is a prediction. A state's shares are of its weight inside VASP's PAW spheres, and another division would give other shares.", "caution": "Some of these results are doubtful; see the notes after them.", "zero_of_the_shifts": "The blank only adds HfO₂ to HfO₂, which should shift nothing, yet its vacuum step lies 0.26 ± 0.05 V from that of the stack with no layer, for an unknown cause. So the zero of these shifts is unsure by about that much, and those from the blank were mostly more negative than the measured ones.", "threshold_shift_of_all_cells_V": {"mean": -0.383, "standard_error": 0.066, "cells": 128, "mean_from_the_stack_with_no_layer": -0.118}, "r2SCAN": {"vacuum_step_hafnia_less_silica_eV": -0.924, "slab_gap_eV": 4.096, "highest_filled_state_shares": {"Si": 0.04, "O": 0.96, "Hf": 0.0, "Eu": 0.0, "Pr": 0.0}, "lowest_empty_state_shares": {"Si": 0.01, "O": 0.2, "Hf": 0.6, "Eu": 0.14, "Pr": 0.05}, "threshold_shift_V": -0.854, "largest_force_left_eV_per_angstrom": 0.097, "dopants": {"Eu": {"effective_coordination_number": 5.05, "oxygen_bond_angstrom": 2.295, "share_of_its_oxygens_on_Si": 0.42, "share_of_its_oxygens_on_Hf": 0.62}, "Pr": {"effective_coordination_number": 5.59, "oxygen_bond_angstrom": 2.451, "share_of_its_oxygens_on_Si": 0.42, "share_of_its_oxygens_on_Hf": 0.75}}, "Si_O_Si_bridges": 40, "oxygens_on_one_Si": 15, "O_O_bonds": 0}, "structure_from_the_learned_potentials": {"cell_angstrom": [10.5, 10.5, 29.0], "elements": "Si O O Si O O O O O O O O O O Si O O O O Si O Si O Si O O O Si O O Si O Si Si O O O O O Si O O Si Si Si Si Si O O O O O O Si Si O O O Si Si Si Si O O O O O O Si Si O O O O O Hf O O Hf Hf O O O Hf Hf O Hf O Hf O O Hf O O O O O O O O O O Hf Hf O Hf O Hf Hf Hf O O Hf O O O O O O O O Hf O O O O O O Hf O O Hf O Hf Hf O Hf O Hf Hf Hf O O O O Eu O O O Eu Eu O Eu O O O Eu O O Eu Pr Pr O O", "tags": "01100000110010110111111101010010011001101110101111100110110000110000011012222112121222122211122222122121112111112111221112112121122211112221212211111111111111111111", "positions_angstrom": [[5.218, 5.362, 7.809], [5.14, 5.63, 14.048], [8.039, 5.542, 9.606], [4.324, 3.213, 5.92], [1.137, 1.319, 5.736], [6.629, 0.207, 5.939], [0.399, 10.289, 7.89], [4.559, 6.758, 7.25], [2.416, 5.483, 8.505], [3.306, 3.205, 9.728], [2.836, 3.386, 5.278], [2.194, 7.564, 6.466], [0.896, 8.146, 9.754], [7.838, 1.337, 8.056], [2.658, 3.98, 8.487], [0.052, 5.581, 9.908], [4.456, 1.588, 6.049], [9.161, 9.282, 9.722], [5.198, 7.577, 12.409], [5.375, 1.33, 12.888], [5.421, 5.372, 9.392], [4.144, 10.035, 9.194], [3.09, 0.611, 9.807], [8.566, 2.832, 15.771], [0.028, 6.51, 5.318], [9.091, 9.746, 12.588], [10.154, 7.907, 7.471], [0.514, 6.904, 10.749], [5.563, 3.87, 5.044], [4.366, 4.037, 7.343], [1.292, 2.844, 13.059], [4.326, 9.26, 6.098], [7.028, 4.199, 5.746], [9.408, 4.934, 8.949], [9.611, 7.404, 11.554], [3.38, 8.829, 8.462], [7.637, 2.713, 5.954], [4.921, 9.361, 10.415], [4.505, 1.845, 11.622], [1.472, 2.885, 6.015], [2.285, 3.958, 13.792], [7.222, 8.571, 11.251], [5.735, 8.963, 11.715], [0.607, 7.782, 6.148], [6.116, 6.304, 12.942], [0.201, 0.11, 6.269], [8.806, 8.833, 11.255], [6.527, 5.224, 11.752], [10.277, 3.401, 12.815], [8.721, 1.433, 15.01], [2.71, 8.206, 15.754], [1.792, 2.91, 7.606], [9.182, 0.542, 5.958], [6.72, 4.8, 10.19], [8.161, 2.24, 9.397], [9.522, 5.233, 7.367], [6.879, 3.221, 9.844], [1.326, 1.676, 14.193], [10.381, 8.952, 8.703], [7.81, 1.194, 6.454], [5.103, 0.162, 6.49], [3.623, 8.076, 7.037], [9.364, 3.318, 9.065], [8.565, 1.36, 10.641], [5.194, 0.178, 8.098], [0.514, 9.245, 5.434], [6.644, 5.122, 7.041], [0.252, 3.848, 5.542], [9.777, 5.136, 5.78], [3.175, 1.948, 10.728], [1.872, 2.229, 11.658], [8.309, 4.967, 5.058], [5.378, 1.562, 18.688], [5.524, 8.445, 22.131], [5.525, 5.726, 21.947], [2.027, 6.98, 23.528], [2.026, 5.727, 21.947], [5.797, 4.521, 18.309], [8.808, 6.621, 19.919], [5.522, 1.725, 23.52], [7.381, 9.802, 20.376], [3.772, 0.432, 23.885], [0.768, 4.153, 19.692], [7.273, 9.563, 22.417], [0.274, 4.318, 22.434], [2.021, 3.2, 22.138], [3.68, 7.745, 17.516], [7.27, 2.872, 23.954], [9.021, 1.725, 23.522], [9.024, 3.203, 22.141], [6.792, 2.027, 13.005], [2.921, 2.455, 15.324], [2.283, 1.866, 19.352], [7.273, 8.127, 23.95], [2.017, 0.476, 21.933], [9.028, 5.731, 21.953], [9.02, 0.478, 21.934], [2.026, 8.447, 22.13], [4.448, 3.476, 16.207], [0.272, 2.872, 23.956], [5.522, 0.474, 21.932], [3.757, 4.491, 20.228], [3.774, 4.315, 22.427], [1.973, 10.49, 19.743], [9.118, 5.547, 18.298], [1.82, 5.87, 19.73], [3.775, 8.128, 23.949], [1.562, 9.861, 16.506], [5.468, 5.772, 19.825], [0.58, 2.609, 18.343], [6.806, 7.246, 19.355], [3.74, 6.863, 19.343], [5.525, 6.979, 23.529], [5.389, 6.868, 16.868], [3.802, 9.819, 20.311], [1.995, 3.16, 17.031], [7.27, 0.43, 23.889], [3.777, 5.683, 23.902], [5.104, 9.217, 17.956], [7.434, 10.299, 17.984], [0.176, 6.219, 14.986], [3.775, 9.563, 22.413], [7.376, 4.835, 20.354], [9.196, 1.903, 19.291], [7.275, 5.684, 23.907], [3.045, 0.687, 16.276], [9.025, 8.45, 22.139], [0.213, 9.772, 20.323], [9.038, 10.403, 19.31], [5.524, 3.199, 22.135], [0.282, 5.684, 23.91], [2.021, 1.725, 23.521], [8.258, 4.172, 14.855], [5.613, 10.369, 19.599], [7.051, 8.242, 17.472], [0.257, 6.896, 20.228], [0.276, 9.565, 22.415], [0.269, 0.43, 23.89], [9.027, 6.982, 23.535], [10.175, 6.904, 16.914], [7.274, 4.317, 22.432], [0.493, 0.486, 17.957], [3.772, 2.873, 23.95], [0.279, 8.128, 23.949], [7.15, 2.837, 16.648], [7.926, 3.58, 18.638], [10.372, 8.787, 15.992], [8.217, 7.079, 16.225], [4.525, 1.561, 14.249], [9.38, 5.387, 13.481], [3.91, 3.149, 18.431], [2.312, 9.179, 18.191], [8.825, 1.53, 12.736], [1.586, 6.475, 17.743], [9.652, 3.173, 16.943], [1.459, 6.534, 12.017], [8.525, 8.655, 14.601], [7.568, 6.792, 13.538], [6.846, 9.298, 15.64], [6.078, 4.892, 15.961], [2.533, 6.35, 14.013], [5.876, 0.78, 16.245], [9.061, 8.238, 18.489], [5.646, 10.188, 12.767]]}, "structure_after_r2SCAN": {"cell_angstrom": [10.5, 10.5, 29.0], "elements": "Si O O Si O O O O O O O O O O Si O O O O Si O Si O Si O O O Si O O Si O Si Si O O O O O Si O O Si Si Si Si Si O O O O O O Si Si O O O Si Si Si Si O O O O O O Si Si O O O O O Hf O O Hf Hf O O O Hf Hf O Hf O Hf O O Hf O O O O O O O O O O Hf Hf O Hf O Hf Hf Hf O O Hf O O O O O O O O Hf O O O O O O Hf O O Hf O Hf Hf O Hf O Hf Hf Hf O O O O Eu O O O Eu Eu O Eu O O O Eu O O Eu Pr Pr O O", "tags": "01100000110010110111111101010010011001101110101111100110110000110000011012222112121222122211122222122121112111112111221112112121122211112221212211111111111111111111", "positions_angstrom": [[5.218, 5.362, 7.809], [5.06, 5.525, 13.938], [8.056, 5.509, 9.616], [4.324, 3.213, 5.92], [1.137, 1.319, 5.736], [6.629, 0.207, 5.939], [0.399, 10.289, 7.89], [4.559, 6.758, 7.25], [2.474, 5.467, 8.522], [3.42, 3.166, 9.664], [2.836, 3.386, 5.278], [2.194, 7.564, 6.466], [0.905, 8.165, 9.749], [7.838, 1.337, 8.056], [2.7, 3.962, 8.475], [0.091, 5.574, 9.856], [4.456, 1.588, 6.049], [9.124, 9.229, 9.672], [5.178, 7.514, 12.357], [5.428, 1.252, 12.828], [5.434, 5.373, 9.383], [4.165, 10.014, 9.187], [3.089, 0.576, 9.752], [8.531, 2.346, 15.637], [0.028, 6.51, 5.318], [9.126, 9.706, 12.477], [10.154, 7.907, 7.471], [0.551, 6.884, 10.711], [5.563, 3.87, 5.044], [4.366, 4.037, 7.343], [1.323, 2.793, 12.908], [4.326, 9.26, 6.098], [7.028, 4.199, 5.746], [9.425, 4.919, 8.944], [9.638, 7.349, 11.515], [3.38, 8.829, 8.462], [7.637, 2.713, 5.954], [4.949, 9.351, 10.405], [4.555, 1.739, 11.556], [1.472, 2.885, 6.015], [2.355, 3.82, 13.685], [7.235, 8.441, 11.219], [5.765, 8.887, 11.682], [0.607, 7.782, 6.148], [6.086, 6.23, 12.887], [0.201, 0.11, 6.269], [8.808, 8.752, 11.199], [6.487, 5.135, 11.72], [10.351, 3.401, 12.606], [8.669, 0.884, 14.934], [2.829, 7.977, 15.623], [1.792, 2.91, 7.606], [9.182, 0.542, 5.958], [6.722, 4.765, 10.164], [8.166, 2.228, 9.375], [9.522, 5.233, 7.367], [6.876, 3.194, 9.795], [1.264, 1.586, 14.012], [10.381, 8.952, 8.703], [7.81, 1.194, 6.454], [5.103, 0.162, 6.49], [3.623, 8.076, 7.037], [9.375, 3.302, 9.06], [8.556, 1.3, 10.582], [5.194, 0.178, 8.098], [0.514, 9.245, 5.434], [6.644, 5.122, 7.041], [0.252, 3.848, 5.542], [9.777, 5.136, 5.78], [3.241, 1.908, 10.651], [1.919, 2.183, 11.528], [8.309, 4.967, 5.058], [5.482, 1.253, 18.537], [5.609, 8.124, 21.938], [5.611, 5.404, 21.754], [2.113, 6.659, 23.335], [2.112, 5.405, 21.754], [5.838, 4.214, 18.131], [8.867, 6.252, 19.722], [5.607, 1.404, 23.327], [7.457, 9.47, 20.199], [3.858, 0.11, 23.692], [0.849, 3.844, 19.508], [7.358, 9.241, 22.224], [0.36, 3.996, 22.241], [2.107, 2.879, 21.945], [3.726, 7.421, 17.401], [7.356, 2.551, 23.761], [9.106, 1.404, 23.33], [9.109, 2.882, 21.948], [6.807, 2.018, 12.955], [2.887, 2.264, 15.17], [2.291, 1.534, 19.199], [7.358, 7.805, 23.757], [2.103, 0.155, 21.74], [9.113, 5.41, 21.76], [9.106, 0.157, 21.741], [2.111, 8.126, 21.937], [4.315, 3.396, 16.029], [0.357, 2.55, 23.763], [5.608, 0.153, 21.74], [3.836, 4.188, 20.07], [3.859, 3.994, 22.234], [2.043, 10.164, 19.6], [9.168, 5.222, 18.075], [1.898, 5.558, 19.569], [3.861, 7.807, 23.756], [1.69, 9.594, 16.386], [5.543, 5.467, 19.644], [0.59, 2.251, 18.223], [6.884, 6.92, 19.19], [3.824, 6.563, 19.228], [5.61, 6.657, 23.336], [5.466, 6.576, 16.786], [3.886, 9.528, 20.149], [1.921, 2.826, 16.866], [7.356, 0.109, 23.696], [3.863, 5.362, 23.708], [5.16, 8.922, 17.826], [7.515, 9.966, 17.809], [0.33, 5.969, 14.951], [3.86, 9.242, 22.22], [7.442, 4.525, 20.174], [9.284, 1.519, 19.19], [7.36, 5.362, 23.714], [3.126, 0.484, 16.151], [9.11, 8.128, 21.946], [0.298, 9.424, 20.152], [9.118, 10.025, 19.136], [5.61, 2.878, 21.942], [0.367, 5.363, 23.717], [2.106, 1.404, 23.328], [8.412, 3.67, 14.656], [5.694, 10.053, 19.452], [7.092, 7.922, 17.304], [0.315, 6.551, 20.009], [0.361, 9.244, 22.222], [0.355, 0.109, 23.697], [9.112, 6.66, 23.342], [10.25, 6.656, 16.803], [7.359, 3.996, 22.239], [0.565, 0.141, 17.818], [3.857, 2.551, 23.757], [0.364, 7.806, 23.756], [7.068, 2.432, 16.413], [7.896, 3.133, 18.484], [10.512, 8.557, 15.899], [8.363, 6.896, 16.042], [4.537, 1.402, 14.174], [9.383, 5.288, 13.476], [3.917, 2.834, 18.257], [2.439, 8.899, 18.048], [8.893, 1.521, 12.668], [1.74, 6.213, 17.599], [9.593, 2.669, 16.827], [1.526, 6.519, 11.94], [8.636, 8.787, 14.563], [7.523, 6.655, 13.519], [6.748, 8.966, 15.532], [6.103, 4.607, 15.774], [2.619, 6.196, 13.895], [5.742, 0.38, 16.145], [9.135, 7.911, 18.35], [5.759, 10.118, 12.734]]}, "notes_on_the_results": {"known_limit": "Where our DFT code holds a lanthanide's 4f shell in the core, it uses pslibrary's PAW files with an added f projector. That projector was set by agreement with VASP, so a repeat in VASP isn't wholly independent. "}, "run_times": ["melt and quench of 2 cells with the learned potential PET-MAD, 64 runs (164 atoms): 2,054 to 5,279 s each on 4 vCPUs (AMD EPYC, Intel Xeon).", "r²SCAN relaxation in VASP, 128 runs (164 atoms): 1,186 to 5,922 s each on 16 vCPUs (AMD EPYC, Intel Xeon).", "HSE06 single point in VASP, 4 runs (164 atoms): 1,214 to 2,394 s each on 16 vCPUs (AMD EPYC)."]}